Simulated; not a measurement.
{"formula": "HgAsP", "space_group": "P3m1", "property": "electronic permittivity and Born charges", "method": {"name": "HSE06 perturbation theory, with the ions held, on the structure from r²SCAN+rVV10", "program": "dft", "known_error": "In our tests of HSE06 on 19 crystals without moments, the electronic permittivity was typically 2% from the measured one, and at worst 35% too low."}, "notes": ["The indices and the reflectance, at normal incidence, hold well below the gap and above the vibrations, and the polarisability is by Clausius and Mossotti's relation. A single permittivity is a mean over directions, and the single index and the reflectance follow from the mean electronic permittivity. The principal indices are listed lowest first, and the birefringence is their spread.", "Tensors have x along a and y in the plane of a and b, and a Born tensor is that of the atom at its site's listed position, with a row for each direction of the field.", "The structure's stability wasn't tested in HSE06.", "The values leave out spin–orbit coupling.", "The remaining notes are on the crystal's structure and ground state.", "Without spin–orbit coupling, a narrow gap in r²SCAN+rVV10 of a compound of Sb, Te, Hg or Tl can be too wide as well as too narrow."], "caution": "Some of these results are doubtful; see the notes after them.", "structure": {"cell": {"a": 3.414, "c": 7.417}, "sites": [["Hg", "1a", 0, 0, 0], ["As", "1b", "1/3", "2/3", 0.4239], ["P", "1c", "2/3", "1/3", 0.6001]], "relaxed_in": "r²SCAN+rVV10", "starting_structure": "a calculated one from the Alexandria database"}, "values": {"electronic_permittivity": 13.7, "refractive_index": 3.7, "principal_refractive_indices": [3.239, 3.914, 3.914], "birefringence": 0.675, "reflectance_below_the_gap": 0.33, "electronic_polarisability_Å3_per_formula_unit": 14.5, "electronic_permittivity_tensor": [[15.3, 0, 0], [0, 15.3, 0], [0, 0, 10.5]], "born_charges_e": [{"site": "Hg", "mean": -0.03, "tensor": [[0.07, 0, 0], [0, 0.07, 0], [0, 0, -0.22]]}, {"site": "As", "mean": 0.36, "tensor": [[0.41, 0, 0], [0, 0.41, 0], [0, 0, 0.28]]}, {"site": "P", "mean": -0.34, "tensor": [[-0.48, 0, 0], [0, -0.48, 0], [0, 0, -0.06]]}]}, "ground_state": {"method": "r²SCAN+rVV10", "program": "dft", "energy_above_hull_meV_per_atom": 66, "magnetic_order": "none"}, "notes_on_the_results": {"notes": ["Those differ slightly, which adds to the error of any difference between the runs, and can by itself fail a check.", "The field's k-mesh was a little too coarse. So HSE06's response is corrected by two thirds of the change that r²SCAN shows from that mesh to a converged one, since HSE06's electronic permittivity changed by about that share in our tests. Uncorrected, the mean electronic permittivity is 13.38.", "Where the gap without exact exchange is narrow or closed, as it is here, HSE06's electronic permittivity can be far off."]}, "run_times": {"this_property": ["HSE06 single point (3 atoms, 144 k-points): 10 s on 16 vCPUs (AMD EPYC).", "HSE06 DFPT permittivity and Born charges with their ground state (3 atoms, 144 k-points): 2.9 min on 16 vCPUs (AMD EPYC).", "HSE06 DFPT permittivity and Born charges with their ground state (3 atoms, 500 k-points): 22 min on 32 vCPUs (AMD EPYC).", "r²SCAN DFPT permittivity and Born charges with their ground state, 2 runs (3 atoms): 33 s (144 k-points) and 80 s (500 k-points) on 4 vCPUs (AMD EPYC).", "r²SCAN DFPT permittivity and Born charges with their ground state (3 atoms, 405 k-points, 1,944-point k-mesh for the density and further k-points of its own for the field's response): 2.4 min on 4 vCPUs (AMD EPYC).", "Together these used 13 vCPU-hours."]}}